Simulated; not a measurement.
{"formula": "Ti2Ru3Sb2", "space_group": "R3m", "property": "infrared spectrum", "method": {"name": "r²SCAN, from the harmonic vibrations at Γ and the Born charges", "program": "dft", "known_error": "In our tests of r²SCAN on 200 measured infrared and Raman lines of 41 crystals, half of the frequencies were within 1.6% and nine in ten within 7%, soft ones worst, but no intensity was compared with a measurement."}, "notes": ["By symmetry, the optical modes are 6A1 + 6E, seen in both Raman and infrared spectra.", "Only a few kinds of bond are examined in naming a mode's motion, so it may also stretch others.", "The lines are at their harmonic, transverse frequencies. Stability away from Γ wasn't calculated. Intensities are areas, averaged over directions and for a mole of the formula as it's written. A relative one has the largest as 100. Brackets give the direction of the field that is absorbed. Only the main shares of the kinetic energy are given.", "The values leave out spin–orbit coupling."], "caution": "The crystal's structure or ground state is in some doubt; see the notes after the results.", "values": {"infrared_active_lines": 12, "strongest_line_cm-1": 231, "its_intensity_km_per_mol": 3393, "total_intensity_km_per_mol": 7524, "highest_polar_longitudinal_frequency_cm-1": 308, "lines": [{"frequency_cm-1": 119, "symmetry": "E (⊥ c)", "relative_intensity": 4, "raman_active": true, "kinetic_energy": "Sb 61%, Ru 37%"}, {"frequency_cm-1": 171, "symmetry": "A1 (∥ c)", "relative_intensity": 2, "raman_active": true, "kinetic_energy": "Sb 89%", "motion": "stretches Ru–Sb"}, {"frequency_cm-1": 171, "symmetry": "E (⊥ c)", "relative_intensity": 18, "raman_active": true, "kinetic_energy": "Ru 55%, Sb 29%, Ti 16%", "motion": "stretches Ru–Sb"}, {"frequency_cm-1": 192, "symmetry": "A1 (∥ c)", "relative_intensity": 19, "raman_active": true, "kinetic_energy": "Ru 75%", "motion": "stretches Ru–Sb"}, {"frequency_cm-1": 209, "symmetry": "E (⊥ c)", "relative_intensity": 0, "raman_active": true, "kinetic_energy": "Ru 47%, Ti 37%, Sb 16%"}, {"frequency_cm-1": 214, "symmetry": "A1 (∥ c)", "relative_intensity": 0, "raman_active": true, "kinetic_energy": "Sb 48%, Ru 28%, Ti 25%", "motion": "stretches Ru–Sb"}, {"frequency_cm-1": 220, "symmetry": "E (⊥ c)", "relative_intensity": 26, "raman_active": true, "kinetic_energy": "Ru 52%, Ti 47%"}, {"frequency_cm-1": 230, "symmetry": "A1 (∥ c)", "relative_intensity": 24, "raman_active": true, "kinetic_energy": "Ru 85%"}, {"frequency_cm-1": 231, "symmetry": "E (⊥ c)", "relative_intensity": 100, "raman_active": true, "kinetic_energy": "Ti 64%, Ru 23%"}, {"frequency_cm-1": 236, "symmetry": "A1 (∥ c)", "relative_intensity": 23, "raman_active": true, "kinetic_energy": "Ti 52%, Ru 48%"}, {"frequency_cm-1": 238, "symmetry": "E (⊥ c)", "relative_intensity": 3, "raman_active": true, "kinetic_energy": "Sb 42%, Ru 39%, Ti 19%", "motion": "stretches Ru–Sb"}, {"frequency_cm-1": 271, "symmetry": "A1 (∥ c)", "relative_intensity": 2, "raman_active": true, "kinetic_energy": "Ti 90%"}]}, "structure": {"cell": {"a": 4.375, "c": 21.272}, "sites": [["Ti", "3a", 0, 0, 0], ["Ti", "3a", 0, 0, 0.4925], ["Ru", "3a", 0, 0, 0.1241], ["Ru", "3a", 0, 0, 0.6186], ["Ru", "3a", 0, 0, 0.8724], ["Sb", "3a", 0, 0, 0.2528], ["Sb", "3a", 0, 0, 0.7426]], "relaxed_in": "r²SCAN", "starting_structure": "a calculated one from the Open Quantum Materials Database"}, "ground_state": {"method": "r²SCAN", "program": "dft", "energy_above_hull_meV_per_atom": 0, "magnetic_order": "none"}, "notes_on_the_results": {"notes": ["The Born charges, as means over directions and each element's atoms, are 4.83 for Ti, −6.20 for Ru and 4.48 for Sb. A line's dipole needn't follow from the mean Born charges, since their principal values run from 3.76 to 5.93 for Ti, from −7.54 to −3.64 for Ru and from 3.50 to 5.71 for Sb.", "The remaining notes are on the crystal's structure and ground state.", "Without spin–orbit coupling, a narrow gap in r²SCAN of a compound of Sb, Te, Hg or Tl can be too wide as well as too narrow."]}, "run_times": {"this_property": ["r²SCAN DFPT Γ-point phonons, permittivity and Born charges with their ground state (7 atoms, 196 k-points, further k-points of its own for the field's response): 39 s on 16 vCPUs (AMD EPYC)."]}}